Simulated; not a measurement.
{"material": "amorphous Al₅₃Y₄₇ oxynitride with 35% N", "nominal_atomic_percent": {"Al": 23.28, "N": 19.63, "O": 36.45, "Y": 20.64}, "how_its_cells_were_made": "The learned potential PET-MAD-S 1.6 cooled 6 melts of about 99 atoms (starting temperature 3500 to 3900 K) at 78 to 86 K/ps, with its pressure corrected to DFT's, to 45% of their starting temperature, and then to 300 K in a few ps. VASP, in r²SCAN+rVV10 without spin, then relaxed each glass's atoms and volume at 0 K. Springs kept the hot anions from pairing. So fast a quench leaves more disorder than a real glass has, and the composition may really crystallise or unmix.", "cell": "Number 1 of 6. One cell's values scatter about the glass's.", "atoms_in_the_cell": {"Al": 23, "N": 19, "O": 36, "Y": 20}, "structure": {"method": "A learned potential's quench, last relaxed in r²SCAN+rVV10 by our DFT code.", "cubic_cell_side_angstrom": 10.959, "positions_angstrom": {"Al": [[8.89, 3.39, 3.39], [2.35, 3.17, 9.61], [8.74, 7.99, 5.03], [5.37, 10.29, 3.17], [3.45, 1.57, 3.91], [4.41, 7.36, 3.31], [8.93, 1.04, 9.79], [1.51, 5.01, 0.24], [10.47, 9.3, 3.03], [5.83, 6.97, 0.26], [5.15, 0.85, 6.16], [4.06, 6.07, 6.14], [0.6, 1.21, 8.16], [4.59, 3.71, 5.51], [10.24, 3.89, 9.19], [7.76, 8.29, 2.18], [5.27, 4.34, 8.46], [2.48, 10.05, 2.27], [9.69, 5.21, 5.9], [3.22, 1.98, 7.42], [3.39, 9.75, 4.63], [6.07, 2.55, 2.93], [5.97, 1.26, 8.92]], "N": [[5.74, 5.61, 9.91], [7.6, 0.45, 8.6], [3.96, 9.1, 2.92], [0.99, 4.4, 9.53], [4.55, 0.7, 7.89], [7.96, 9.39, 5.79], [0.39, 5.52, 5.2], [3.88, 2.05, 5.62], [3.54, 3.61, 8.32], [10.08, 2.05, 8.83], [9.69, 4.61, 7.6], [5.53, 4.91, 6.69], [5.08, 7.17, 5.05], [4.94, 1.07, 2.87], [0.57, 5.39, 1.76], [7.77, 1.98, 3.09], [5.15, 10.29, 5.11], [9.33, 10.4, 10.63], [2.25, 0.14, 3.89]], "O": [[10.38, 8.36, 4.49], [8.37, 4.59, 2.15], [2.73, 3.44, 0.35], [6.45, 3.01, 8.92], [8.56, 6.61, 6.12], [3.05, 6.2, 3.22], [7.03, 9.91, 2.47], [2.92, 6.07, 0.23], [8.25, 2.0, 0.13], [7.85, 7.33, 3.62], [7.52, 8.41, 8.4], [5.41, 0.52, 10.48], [3.1, 4.71, 5.46], [7.43, 7.64, 0.58], [2.29, 8.56, 5.29], [2.76, 6.5, 7.38], [9.99, 7.31, 9.97], [0.44, 10.45, 7.59], [10.57, 2.75, 3.66], [2.72, 10.82, 0.72], [9.92, 10.89, 3.38], [5.52, 3.92, 3.97], [5.04, 8.42, 10.48], [9.4, 0.99, 6.09], [6.68, 1.71, 6.0], [2.11, 1.41, 9.15], [1.03, 9.01, 2.19], [1.93, 8.66, 9.6], [5.54, 3.27, 1.36], [3.97, 8.83, 7.87], [9.02, 4.77, 10.24], [8.56, 4.12, 5.01], [1.36, 2.13, 6.78], [5.39, 6.6, 1.97], [2.95, 2.95, 2.9], [9.51, 8.45, 1.83]], "Y": [[3.63, 6.97, 9.42], [8.32, 2.62, 7.17], [1.49, 4.64, 7.09], [3.97, 1.65, 0.93], [1.25, 7.17, 3.93], [7.19, 3.84, 0.08], [0.29, 1.06, 4.88], [8.64, 0.55, 1.65], [7.08, 9.59, 10.12], [3.99, 4.82, 1.78], [6.81, 5.61, 4.7], [7.79, 0.36, 4.73], [1.83, 8.61, 7.38], [9.57, 6.06, 1.06], [9.06, 10.1, 7.53], [3.63, 10.27, 9.61], [1.24, 4.17, 3.52], [5.9, 8.7, 6.56], [8.5, 6.39, 8.66], [0.06, 8.94, 10.85]]}}, "density": {"method": "The volume that VASP's r²SCAN+rVV10 gave after the learned potential's quench.", "known_error": "It was 4% from the measured density (root mean square) in 45 oxide glasses and dense films.", "g_per_cm3": 4.09}, "thermal_conductivity": {"method": "Calculated by the harmonic theory of Allen and Feldman, in r²SCAN+rVV10 without spin, by our plane-wave PAW DFT code. That relaxed the cell's atoms again at its volume, to 0.003 eV/Å, and found its force constants by perturbation theory, at 500 eV and Γ. They were interpolated to 4×4×4 wavevectors, with the long-ranged forces of the Born charges. A mode's diffusivity sums its couplings to the others by the heat flux, and we gave that sum's delta function a Gaussian's standard deviation of 1.3 meV, which is four spacings of the lower half of the modes. The modes have Bose–Einstein statistics, and the structure is frozen at every temperature. Anharmonicity, the long free paths of sound waves, any electrons' heat and a film's interfaces are left out.", "known_error": "It usually reads low, and it failed its check on films. For about 55 bulk oxide glasses at room temperature, it gave a median 0.8 of the measured value, and 0.65 to 1.1 for eight in ten. About a quarter of those were measured as diffusivities, which we multiplied by our own heat capacities. For 19 oxide and nitride films the median was 0.8 too, but that range was 0.5 to 1.6, and it predicted the changes between one laboratory's films no better than assuming none. In–Zn and In–Ga–Zn oxides read 0.45 to 0.75, and no oxide of Hf or Zr could be checked. Other temperatures are nearly unchecked, and the cold values can be much lower still, as Si₃N₄'s was at 100 K.", "at_300_k_w_per_m_k": 0.875, "along_x_y_and_z_at_300_k_w_per_m_k": [0.839, 0.921, 0.866], "by_temperature_w_per_m_k": {"100 K": 0.404, "150 K": 0.583, "200 K": 0.714, "250 K": 0.808, "300 K": 0.875, "400 K": 0.961, "500 K": 1.01, "600 K": 1.04}}, "dielectric_response": {"method": "Perturbation theory in r²SCAN+rVV10 by our DFT code, on a shifted 2×2×2 mesh, with the ions' part from the harmonic modes at Γ. One soft mode can dominate that part in a cell.", "known_error": "These weren't themselves checked against measurements. In 356 oxide cells both constants were a median 2% above those of a method in VASP, whose static constant erred by about 25% against measured oxides. That one was 1.6 to 1.8 times too high for five of nine films with much La or Zr, and only 0.4 to 0.6 of the four highest measured constants, those of Nb₂O₅, SrTa₂O₆, LaLuO₃ and a bismuth borate.", "electronic_dielectric_constant": 3.97, "static_dielectric_constant": 12.9, "mean_born_charges_e": {"Al": 2.52, "N": -2.57, "O": -2.27, "Y": 3.63}}, "run_times": ["r²SCAN+rVV10 relaxation, perturbation theory with a field and Allen–Feldman sums in our DFT code (98 atoms): 446 s on 16 vCPUs (AMD EPYC)."]}